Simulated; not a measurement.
{"subject": "Diffusion of N along the (10-12)[1-210] symmetric tilt boundary of Ti (hcp)", "series": ["Solutes and the host's own atoms diffusing along the (10-12)[1-210] symmetric tilt boundary of Ti (hcp), in which the moving element changes", "Diffusion of N along grain boundaries of Ti (hcp), in which the boundary changes", "Diffusion of N along the (10-12)[1-210] symmetric tilt boundary of metals, in which the host changes"], "method": "Plane-wave PAW r²SCAN, at a cutoff of 510 eV, with no spin–orbit coupling, zero-point energy, tunnelling or entropy. The periodic cell has 128 sites and one defect, 9.0 Å from its images. Its size is fixed, as are the atoms at its second boundary, 13.7 Å away. The perfect crystal's cell has 96 sites, and meshes that are about as dense. A learned potential proposed the defect's forms and the hops between them, some of several atoms at once, within about 4.5 Å of the boundary. An optimiser of ours then relaxed on r²SCAN's forces the forms that might be lowest, and the forms and saddles of the lowest routes, aiming at 0.03 eV/Å, on 4 k-points and with a Gaussian smearing of 0.25 eV. Those runs had no spin. Hops in which atoms pass from site to site in a ring round the cell were left out. Each relaxed hop was traced from end to end, in steps that move no atom by more than about 1 Å, so a short one may have no points but its ends and its top. No frequencies were calculated. Each energy is a single point on 24 k-points, with a search for lower electronic states, extrapolated from a smearing of 0.15 eV. There the program solves a few k-points and interpolates to the rest, and the search's trials take a coarser mesh. The other methods are such single points on r²SCAN's deciding structures, on 24 k-points, scaled to their own volume of Ti: PBEsol (480 eV, lengths × 0.9884) and RPBE (480 eV, lengths × 1.0113). Lengths, charges and moments are r²SCAN's. A route is a chain of hops that carries N on without end, at least partly along the named direction, and its migration barrier is its highest point over that defect's lowest form. Each activation energy counts from the lowest state in its own cell, so where the boundary binds the mover it can have a higher one than the crystal and still carry more. An activation energy adds the cost of forming that defect from the lowest state of N in the same cell, with the host's atoms taken from or given to the perfect crystal. N was made to travel only as an interstitial.", "known_errors": "In random cases without a gap, a second search, twice as hard and on another potential, changed the easiest direction's value by 0.03 eV on average (2% of the mean value), and by over 0.1 eV in 4 of 32, and the other direction's by 0.02 eV on average (1% of the mean value), and by over 0.1 eV in 3 of 32. In tests, mostly of metals' grain boundaries, a new search in a cell of about twice the area changed the easiest direction's value by 0.15 eV on average (8% of the mean value), and by over 0.1 eV in 7 of 12, and the other direction's by 0.13 eV on average (6% of the mean value), and by over 0.1 eV in 3 of 11. One ordered boundary or interface at 0 K isn't a real one, which is more disordered and has many routes.", "lab_check": "This sort missed its lab check, of activation energies in metals. Differences between guests in one metal were off by 0.41 eV, or 148% of their measured size. Differences between metals' self-diffusion were off by 0.50 eV, or 54% of their measured size. Most guests' measurements are of the triple product, which includes segregation, and were compared with the route's top over the guest in the perfect crystal. The median of three of our higher-energy boundaries stood for a polycrystal. Each was taken in its easiest direction, though a real polycrystal needs the harder ones too.", "clean_boundary": {"method": "r²SCAN", "crystal": "hcp", "disorientation_deg": 84.76, "energy_J_m2": 0.379, "excess_volume_A": -0.05, "work_of_separation_J_m2": 3.67, "roomiest_hole_radius_A": 2.04, "roomiest_hole_radius_in_the_bulk_A": 2.05, "repeat_in_coincidence_cells": 1, "found_by": "A search of 16,466 trials on interatomic potentials, ranked by the learned PET-MAD, varied the grains' slide, the boundary's number of atoms and its repeat, at the crystal's composition. r²SCAN relaxed the lowest candidates, and this is the lowest of those that ended soundly, or the simplest that ties with it."}, "doubts": ["Some of these results are doubtful; see the notes after them."], "in_the_perfect_crystal": [{"defect": "N on a site", "searched": {"PET-MAD": {"starts": 5, "forms": 1}, "r²SCAN": {"forms": 1}}, "forms": [{"form": "A", "N": {"neighbours_A": {"Ti": [2.01, 2.01, 2.02, 2.02, 2.04]}, "next_atom_beyond_those_A": 3.57, "Voronoi_volume_A3": 12.1, "from_the_nearest_Ti_site_A": 1.99}, "over_the_lowest_form_eV": {"r²SCAN": 0.0}}], "lowest_form_over_the_lowest_state_of_N_here_eV": {"r²SCAN": 2.9, "PBEsol": 2.77, "RPBE": 2.54}}, {"defect": "N as an interstitial", "searched": {"PET-MAD": {"starts": 23, "forms": 4, "paths": 56}, "r²SCAN": {"forms": 2, "paths": 1}}, "forms": [{"form": "A", "N": {"neighbours_A": {"Ti": [2.05, 2.06, 2.06, 2.06, 2.06, 2.06]}, "next_atom_beyond_those_A": 3.62, "Voronoi_volume_A3": 8.7}, "over_the_lowest_form_eV": {"r²SCAN": 0.0}}, {"form": "B", "N": {"neighbours_A": {"Ti": [1.95, 1.95, 2.06, 2.11, 2.11, 2.28]}, "next_atom_beyond_those_A": 3.54, "Voronoi_volume_A3": 9.0}, "over_the_lowest_form_eV": {"r²SCAN": 1.81}}], "lowest_form_over_the_lowest_state_of_N_here_eV": {"r²SCAN": 0.0, "PBEsol": 0.0, "RPBE": 0.0}, "main_hops": [{"hop": 1, "between_forms": ["B", "A"], "atoms_that_move_A": [["N", 1.67]], "N_at_the_top": {"neighbours_A": {"Ti": [1.92, 1.92, 2.05, 2.24, 2.41]}, "next_atom_beyond_those_A": 2.84, "Voronoi_volume_A3": 10.3}, "top_over_its_two_ends_eV": {"r²SCAN": [0.69, 2.5]}, "top_over_the_lowest_form_eV": {"r²SCAN": 2.5}}], "lowest_route_in_any_direction": {"hops_in_a_repeat": 4, "repeat_A": 4.64, "highest_hop": 1, "migration_barrier_eV": {"r²SCAN": 2.5, "PBEsol": 2.39, "RPBE": 2.3}}}], "at_the_boundary": [{"defect": "N on a site", "searched": {"PET-MAD": {"starts": 22, "forms": 6}, "r²SCAN": {"forms": 1}}, "forms": [{"form": "A", "N": {"height_A": 1.75, "neighbours_A": {"Ti": [2.01, 2.02, 2.02, 2.04, 2.04]}, "next_atom_beyond_those_A": 3.46, "Voronoi_volume_A3": 11.4, "from_the_nearest_Ti_site_A": 1.79, "moment_muB": 0.0}, "over_the_lowest_form_eV": {"r²SCAN": 0.0}}], "lowest_form_over_the_lowest_state_of_N_here_eV": {"r²SCAN": 2.22, "PBEsol": 2.13, "RPBE": 1.98}}, {"defect": "N as an interstitial", "searched": {"PET-MAD": {"starts": 70, "forms": 32, "paths": 741}, "r²SCAN": {"forms": 12, "paths": 16, "further_tops_looked_at": 59}}, "forms": [{"form": "A", "N": {"height_A": 0.0, "neighbours_A": {"Ti": [2.04, 2.05, 2.05, 2.05, 2.05, 2.05]}, "next_atom_beyond_those_A": 3.61, "Voronoi_volume_A3": 8.6, "moment_muB": 0.0}, "over_the_lowest_form_eV": {"r²SCAN": 0.0}}, {"form": "B", "N": {"height_A": 0.0, "neighbours_A": {"Ti": [2.03, 2.03, 2.04, 2.04, 2.05, 2.05]}, "next_atom_beyond_those_A": 3.61, "Voronoi_volume_A3": 8.5, "moment_muB": 0.0}, "over_the_lowest_form_eV": {"r²SCAN": 0.05}}, {"form": "C", "N": {"height_A": 3.41, "neighbours_A": {"Ti": [2.04, 2.04, 2.04, 2.05, 2.05, 2.05]}, "next_atom_beyond_those_A": 3.6, "Voronoi_volume_A3": 8.6, "moment_muB": 0.0}, "over_the_lowest_form_eV": {"r²SCAN": 0.06}}, {"form": "D", "N": {"height_A": 1.62, "neighbours_A": {"Ti": [2.03, 2.04, 2.08, 2.08, 2.1, 2.1]}, "next_atom_beyond_those_A": 3.58, "Voronoi_volume_A3": 8.9, "moment_muB": -0.0}, "over_the_lowest_form_eV": {"r²SCAN": 0.28}}, {"form": "E", "N": {"height_A": 1.8, "neighbours_A": {"Ti": [2.02, 2.03, 2.09, 2.09, 2.1, 2.11]}, "next_atom_beyond_those_A": 3.57, "Voronoi_volume_A3": 9.0, "moment_muB": -0.0}, "over_the_lowest_form_eV": {"r²SCAN": 0.49}}, {"form": "F", "N": {"height_A": 1.65, "neighbours_A": {"Ti": [2.0, 2.01, 2.08, 2.08, 2.09, 2.09]}, "next_atom_beyond_those_A": 3.51, "Voronoi_volume_A3": 8.8, "moment_muB": -0.0}, "over_the_lowest_form_eV": {"r²SCAN": 0.64}}, {"form": "G", "N": {"height_A": 1.64, "neighbours_A": {"Ti": [1.95, 1.95, 2.03, 2.12, 2.14, 2.2]}, "next_atom_beyond_those_A": 3.5, "Voronoi_volume_A3": 8.8, "moment_muB": 0.0}, "over_the_lowest_form_eV": {"r²SCAN": 1.35}}, {"form": "H", "N": {"height_A": 1.76, "neighbours_A": {"Ti": [1.95, 1.95, 2.03, 2.1, 2.12, 2.26]}, "next_atom_beyond_those_A": 3.51, "Voronoi_volume_A3": 8.9, "moment_muB": 0.0}, "over_the_lowest_form_eV": {"r²SCAN": 1.42}}, {"form": "I", "N": {"height_A": 0.75, "neighbours_A": {"Ti": [1.98, 2.02, 2.1, 2.13, 2.13, 2.19]}, "next_atom_beyond_those_A": 3.34, "Voronoi_volume_A3": 9.3, "moment_muB": -0.0}, "over_the_lowest_form_eV": {"r²SCAN": 1.95}}], "lowest_form_over_the_lowest_state_of_N_here_eV": {"r²SCAN": 0.0, "PBEsol": 0.0, "RPBE": 0.0}, "main_hops": [{"hop": 1, "between_forms": ["F", "D"], "atoms_that_move_A": [["N", 1.47]], "N_at_the_top": {"height_A": 1.63, "neighbours_A": {"Ti": [2.0, 2.02, 2.04, 2.05]}, "next_atom_beyond_those_A": 2.67, "Voronoi_volume_A3": 10.2, "moment_muB": 0.0}, "top_over_its_two_ends_eV": {"r²SCAN": [1.07, 1.43]}, "top_over_the_lowest_form_eV": {"r²SCAN": 1.71}}, {"hop": 2, "between_forms": ["C", "H"], "atoms_that_move_A": [["N", 1.64]], "N_at_the_top": {"height_A": 2.4, "neighbours_A": {"Ti": [1.94, 1.95, 2.06, 2.1, 2.28]}, "next_atom_beyond_those_A": 2.9, "Voronoi_volume_A3": 10.0, "moment_muB": 0.0}, "top_over_its_two_ends_eV": {"r²SCAN": [2.06, 0.7]}, "top_over_the_lowest_form_eV": {"r²SCAN": 2.12}}, {"hop": 3, "between_forms": ["A", "I"], "atoms_that_move_A": [["N", 1.37]], "N_at_the_top": {"height_A": 0.47, "neighbours_A": {"Ti": [1.98, 1.99, 2.17, 2.24, 2.49, 2.51, 2.55]}, "next_atom_beyond_those_A": 2.91, "Voronoi_volume_A3": 10.2, "moment_muB": 0.01}, "top_over_its_two_ends_eV": {"r²SCAN": [2.15, 0.2]}, "top_over_the_lowest_form_eV": {"r²SCAN": 2.15}}, {"hop": 4, "between_forms": ["A", "G"], "atoms_that_move_A": [["N", 1.65]], "N_at_the_top": {"height_A": 0.98, "neighbours_A": {"Ti": [1.95, 1.95, 2.07, 2.08, 2.33]}, "next_atom_beyond_those_A": 2.85, "Voronoi_volume_A3": 10.0, "moment_muB": 0.0}, "top_over_its_two_ends_eV": {"r²SCAN": [2.16, 0.81]}, "top_over_the_lowest_form_eV": {"r²SCAN": 2.16}}, {"hop": 5, "between_forms": ["C", "E"], "atoms_that_move_A": [["N", 2.74]], "N_at_the_top": {"height_A": 2.95, "neighbours_A": {"Ti": [1.98, 2.0, 2.16, 2.25, 2.45, 2.53, 2.54]}, "next_atom_beyond_those_A": 2.87, "Voronoi_volume_A3": 10.1, "moment_muB": 0.01}, "top_over_its_two_ends_eV": {"r²SCAN": [2.21, 1.78]}, "top_over_the_lowest_form_eV": {"r²SCAN": 2.28}}], "lowest_route_along_[1-210]": {"hops_in_a_repeat": 2, "repeat_A": {"[1-210]": 2.94, "[10-1-1]": 0.0}, "highest_hop": 1, "migration_barrier_eV": {"r²SCAN": 1.71, "PBEsol": 1.62, "RPBE": 1.61}}, "lowest_route_along_[10-1-1]": {"hops_in_a_repeat": 8, "repeat_A": {"[1-210]": 5.87, "[10-1-1]": 6.88}, "highest_hop": 5, "migration_barrier_eV": {"r²SCAN": 2.28, "PBEsol": 2.12, "RPBE": 2.21}}}], "result": {"in the perfect crystal": {"carried_in_r²SCAN_by": "N as an interstitial", "activation_energy_eV": {"r²SCAN": 2.5, "PBEsol": 2.39, "RPBE": 2.3}}, "along [1-210]": {"carried_in_r²SCAN_by": "N as an interstitial", "activation_energy_eV": {"r²SCAN": 1.71, "PBEsol": 1.62, "RPBE": 1.61}}, "along [10-1-1]": {"carried_in_r²SCAN_by": "N as an interstitial", "activation_energy_eV": {"r²SCAN": 2.28, "PBEsol": 2.12, "RPBE": 2.21}}, "segregation_energy_eV_negative_if_bound": {"r²SCAN": -0.1, "PBEsol": -0.07, "RPBE": -0.08}, "easiest_top_over_the_lowest_state_in_the_perfect_crystal_eV": {"r²SCAN": 1.61, "PBEsol": 1.55, "RPBE": 1.52}, "easiest_direction_less_the_perfect_crystal_eV": {"r²SCAN": -0.79, "PBEsol": -0.76, "RPBE": -0.7}, "agreement": "The methods agree on the sign. In r²SCAN, PBEsol and RPBE the activation energy is lower along the boundary. They span 0.09 eV, or 11% of the largest.", "with_the_segregation_energy_counted": {"about": "That difference plus the segregation energy is the change in the activation energy of the flux of N, while it's dilute and in equilibrium with the perfect crystal. A strongly bound one soon fills its sites, and then gains less.", "easiest_direction_less_the_perfect_crystal_eV": {"r²SCAN": -0.89, "PBEsol": -0.83, "RPBE": -0.78}, "agreement": "The methods agree on the sign. In r²SCAN, PBEsol and RPBE that flux has a lower activation energy along the boundary. They span 0.11 eV, or 12% of the largest."}, "log10_rates": {"about": "The common logarithm of (kT/h) exp(−E/kT), per second, with that activation energy as E. The prefactor is assumed, and entropies and correlation are left out, so it may be off by a few powers of ten.", "at_100_C": {"easiest direction": {"r²SCAN": -10.2, "PBEsol": -9.0, "RPBE": -8.9, "spread": 1.3}, "perfect crystal": {"r²SCAN": -20.9, "PBEsol": -19.4, "RPBE": -18.2, "spread": 2.7}}, "at_400_C": {"easiest direction": {"r²SCAN": 0.3, "PBEsol": 1.0, "RPBE": 1.1, "spread": 0.8}, "perfect crystal": {"r²SCAN": -5.6, "PBEsol": -4.7, "RPBE": -4.1, "spread": 1.5}}}}, "structures": {"of": "N as an interstitial, at the boundary, relaxed in r²SCAN", "cell_A": [[5.8714, 6.8825, 0.0], [-5.8714, 6.8825, 0.0], [0.0, 0.0, 27.309]], "boundary_at_z_A": 13.65, "symbols": "Ti Ti Ti Ti Ti Ti Ti Ti Ti Ti Ti Ti Ti Ti Ti Ti Ti Ti Ti Ti Ti Ti Ti Ti Ti Ti Ti Ti Ti Ti Ti Ti Ti Ti Ti Ti Ti Ti Ti Ti Ti Ti Ti Ti Ti Ti Ti Ti Ti Ti Ti Ti Ti Ti Ti Ti Ti Ti Ti Ti Ti Ti Ti Ti Ti Ti Ti Ti Ti Ti Ti Ti Ti Ti Ti Ti Ti Ti Ti Ti Ti Ti Ti Ti Ti Ti Ti Ti Ti Ti Ti Ti Ti Ti Ti Ti Ti Ti Ti Ti Ti Ti Ti Ti Ti Ti Ti Ti Ti Ti Ti Ti Ti Ti Ti Ti Ti Ti Ti Ti Ti Ti Ti Ti Ti Ti Ti Ti N", "lowest_form_A": [[-2.94, 11.89, 0.0], [-2.94, 7.83, 0.0], [-1.47, 9.79, 1.41], [-1.47, 9.79, 25.9], [0.0, 5.01, 0.0], [0.0, 0.95, 0.0], [1.47, 2.91, 1.41], [1.47, 2.91, 25.9], [0.0, 11.89, 0.0], [0.0, 7.83, 0.0], [1.47, 9.79, 1.41], [1.47, 9.79, 25.9], [2.94, 11.89, 0.0], [2.94, 7.83, 0.0], [4.4, 9.79, 1.41], [4.4, 9.79, 25.9], [-1.47, 13.54, 2.02], [-2.93, 11.44, 3.18], [-2.93, 8.62, 3.62], [-1.47, 13.35, 4.82], [-1.47, 10.44, 5.41], [-2.94, 8.29, 6.56], [-2.93, 12.35, 7.08], [-1.45, 10.2, 8.24], [-1.47, 7.3, 8.81], [-2.94, 12.01, 10.02], [-2.92, 9.2, 10.45], [-1.51, 7.07, 11.63], [-1.47, 10.86, 12.23], [-2.87, 8.73, 13.66], [-2.89, 12.81, 13.66], [-1.47, 10.86, 15.08], [-1.52, 7.07, 15.68], [-2.92, 9.2, 16.86], [-2.94, 12.02, 17.3], [-1.47, 7.3, 18.51], [-1.45, 10.2, 19.07], [-2.93, 12.36, 20.24], [-2.94, 8.29, 20.76], [-1.47, 10.45, 21.9], [-1.47, 13.35, 22.49], [-2.93, 8.62, 23.7], [-2.93, 11.44, 24.14], [-1.47, 13.54, 25.29], [1.47, 6.66, 2.02], [0.0, 4.55, 3.17], [-0.0, 1.74, 3.62], [1.46, 6.47, 4.82], [1.47, 3.56, 5.4], [0.0, 1.41, 6.57], [-0.0, 5.46, 7.08], [1.49, 3.31, 8.22], [1.47, 0.4, 8.82], [0.0, 5.15, 10.04], [0.0, 2.34, 10.39], [1.44, 0.24, 11.64], [1.45, 3.97, 12.21], [0.0, 1.85, 13.66], [0.0, 5.94, 13.66], [1.45, 3.97, 15.11], [1.44, 0.25, 15.68], [0.0, 2.35, 16.93], [0.0, 5.16, 17.27], [1.47, 0.4, 18.49], [1.49, 3.31, 19.09], [0.0, 5.47, 20.23], [0.0, 1.42, 20.74], [1.47, 3.57, 21.92], [1.46, 6.47, 22.49], [0.0, 1.74, 23.69], [0.0, 4.55, 24.14], [1.47, 6.66, 25.29], [1.47, 13.54, 2.02], [0.0, 11.44, 3.18], [-0.0, 8.62, 3.61], [1.47, 13.35, 4.82], [1.47, 10.44, 5.41], [0.0, 8.28, 6.55], [-0.0, 12.36, 7.08], [1.45, 10.2, 8.24], [1.47, 7.3, 8.81], [0.0, 12.01, 10.02], [-0.0, 9.16, 10.5], [1.51, 7.06, 11.63], [1.47, 10.86, 12.23], [0.0, 8.79, 13.66], [-0.0, 12.79, 13.66], [1.47, 10.86, 15.08], [1.51, 7.07, 15.69], [-0.0, 9.17, 16.81], [-0.0, 12.01, 17.29], [1.47, 7.3, 18.51], [1.45, 10.2, 19.07], [0.0, 12.36, 20.23], [0.0, 8.28, 20.76], [1.47, 10.45, 21.9], [1.47, 13.35, 22.49], [0.0, 8.62, 23.7], [0.0, 11.44, 24.13], [1.47, 13.54, 25.29], [4.4, 13.54, 2.02], [2.93, 11.44, 3.18], [2.93, 8.62, 3.61], [4.41, 13.35, 4.82], [4.4, 10.44, 5.4], [2.94, 8.29, 6.56], [2.93, 12.35, 7.08], [4.38, 10.19, 8.22], [4.4, 7.28, 8.82], [2.94, 12.01, 10.02], [2.92, 9.2, 10.45], [4.42, 7.12, 11.64], [4.42, 10.85, 12.21], [2.87, 8.73, 13.66], [2.89, 12.81, 13.66], [4.42, 10.85, 15.11], [4.42, 7.13, 15.68], [2.92, 9.2, 16.86], [2.94, 12.02, 17.3], [4.4, 7.29, 18.5], [4.38, 10.2, 19.09], [2.93, 12.36, 20.24], [2.94, 8.29, 20.76], [4.4, 10.45, 21.92], [4.41, 13.35, 22.49], [2.93, 8.62, 23.7], [2.93, 11.44, 24.14], [4.4, 13.54, 25.29], [0.0, 3.89, 13.66]], "top_of_the_easiest_route_A": [[-2.94, 11.89, 0.0], [-2.94, 7.83, 0.0], [-1.47, 9.79, 1.41], [-1.47, 9.79, 25.9], [0.0, 5.01, 0.0], [0.0, 0.95, 0.0], [1.47, 2.91, 1.41], [1.47, 2.91, 25.9], [0.0, 11.89, 0.0], [0.0, 7.83, 0.0], [1.47, 9.79, 1.41], [1.47, 9.79, 25.9], [2.94, 11.89, 0.0], [2.94, 7.83, 0.0], [4.4, 9.79, 1.41], [4.4, 9.79, 25.9], [-1.47, 13.55, 2.02], [-2.93, 11.45, 3.18], [-2.93, 8.64, 3.61], [-1.48, 13.38, 4.82], [-1.47, 10.47, 5.42], [-2.94, 8.32, 6.55], [-2.93, 12.39, 7.08], [-1.44, 10.26, 8.26], [-1.47, 7.32, 8.8], [-2.9, 12.06, 10.07], [-2.95, 9.21, 10.44], [-1.47, 7.15, 11.62], [-1.45, 10.78, 12.24], [-2.95, 8.72, 13.72], [-2.87, 12.78, 13.6], [-1.46, 10.81, 15.07], [-1.45, 7.0, 15.67], [-2.93, 9.12, 16.82], [-2.93, 11.94, 17.32], [-1.46, 7.24, 18.5], [-1.46, 10.12, 19.07], [-2.93, 12.29, 20.24], [-2.93, 8.23, 20.76], [-1.46, 10.4, 21.91], [-1.46, 13.31, 22.49], [-2.93, 8.59, 23.7], [-2.93, 11.41, 24.12], [-1.47, 13.51, 25.3], [1.47, 6.68, 2.02], [0.0, 4.57, 3.16], [0.0, 1.76, 3.62], [1.46, 6.49, 4.83], [1.46, 3.59, 5.39], [-0.0, 1.46, 6.6], [0.0, 5.5, 7.08], [1.55, 3.35, 8.2], [1.48, 0.4, 8.82], [0.04, 5.22, 10.07], [-0.05, 2.42, 10.2], [1.49, 0.23, 11.66], [1.52, 3.95, 12.24], [0.01, 1.83, 13.9], [0.01, 5.87, 13.59], [1.47, 3.97, 15.1], [1.5, 0.09, 15.7], [0.01, 2.24, 16.86], [0.0, 5.08, 17.32], [1.48, 0.34, 18.5], [1.48, 3.24, 19.08], [0.01, 5.41, 20.24], [0.01, 1.35, 20.75], [1.47, 3.51, 21.91], [1.47, 6.43, 22.49], [0.0, 1.7, 23.7], [0.0, 4.53, 24.13], [1.47, 6.63, 25.29], [1.46, 13.56, 2.02], [-0.0, 11.45, 3.19], [-0.0, 8.64, 3.62], [1.47, 13.38, 4.82], [1.48, 10.47, 5.41], [0.0, 8.31, 6.55], [-0.01, 12.4, 7.06], [1.44, 10.26, 8.24], [1.46, 7.32, 8.8], [0.04, 12.04, 10.08], [0.01, 9.21, 10.44], [1.54, 7.14, 11.64], [1.51, 10.77, 12.26], [-0.01, 8.7, 13.7], [0.03, 12.72, 13.62], [1.47, 10.8, 15.09], [1.48, 7.0, 15.67], [0.01, 9.11, 16.83], [0.01, 11.93, 17.31], [1.48, 7.23, 18.5], [1.48, 10.12, 19.07], [0.01, 12.29, 20.24], [0.01, 8.24, 20.75], [1.48, 10.4, 21.91], [1.47, 13.31, 22.49], [0.0, 8.59, 23.7], [0.0, 11.41, 24.12], [1.47, 13.51, 25.29], [4.4, 13.56, 2.02], [2.92, 11.46, 3.16], [2.92, 8.64, 3.61], [4.41, 13.38, 4.83], [4.4, 10.47, 5.36], [2.94, 8.31, 6.55], [2.92, 12.4, 7.07], [4.33, 10.25, 8.14], [4.39, 7.29, 8.83], [3.0, 12.02, 10.07], [2.94, 9.22, 10.38], [4.53, 7.28, 11.68], [4.52, 10.68, 12.22], [2.94, 8.71, 13.74], [3.0, 12.73, 13.59], [4.4, 10.84, 15.09], [4.43, 6.98, 15.71], [2.96, 9.12, 16.83], [2.95, 11.94, 17.32], [4.41, 7.22, 18.51], [4.41, 10.12, 19.08], [2.94, 12.29, 20.24], [2.94, 8.23, 20.76], [4.41, 10.39, 21.91], [4.41, 13.31, 22.49], [2.94, 8.59, 23.7], [2.94, 11.41, 24.13], [4.41, 13.51, 25.29], [0.71, 2.08, 12.02]]}, "notes_on_the_results": {"doubts": ["For N on a site, at the boundary: in r²SCAN, the cell without the defect is magnetic, which may be an artefact.", "For N as an interstitial, at the boundary: in r²SCAN, the cell without the defect is magnetic, which may be an artefact.", "For N as an interstitial, at the boundary: the final single point at its highest point along [1-210] is magnetic, which lowers it by 0.06 eV in r²SCAN, and it wasn't relaxed in that state.", "For N as an interstitial, at the boundary: the final single point at its highest point along [10-1-1] is magnetic, which lowers it by 0.05 eV in r²SCAN, and it wasn't relaxed in that state."]}, "run_times": ["search for forms and paths on the learned potential PET-MAD, 20 runs (96 to 129 atoms): 2 to 3,361 s each on 8 vCPUs (AMD EPYC, Intel Xeon).", "search for forms and paths on the learned potential PET-MAD (129 atoms): 5,800 s on 16 vCPUs (AMD EPYC).", "force constants on the learned potential PET-MAD, from which DFT's optimiser starts, 15 runs (128 to 129 atoms): 34 to 144 s each on 8 vCPUs (AMD EPYC, Intel Xeon).", "r²SCAN relaxations of forms, paths and saddles in the DFT code, 17 runs (128 to 129 atoms): 13 to 408 s each on one H100.", "r²SCAN single point, with a search for lower electronic states, in the DFT code, 16 runs (128 to 129 atoms): 166 to 323 s each on one H100.", "PBEsol stresses of the perfect crystal, for its lattice, in the DFT code (2 atoms): 13 s on 16 vCPUs (AMD EPYC).", "PBEsol single point, with a search for lower electronic states, in the DFT code, 6 runs (128 to 129 atoms): 27 to 30 s each on one H100.", "RPBE stresses of the perfect crystal, for its lattice, in the DFT code (2 atoms): 15 s on 16 vCPUs (AMD EPYC).", "RPBE single point, with a search for lower electronic states, in the DFT code, 6 runs (128 to 129 atoms): 32 to 34 s each on one H100.", "r²SCAN relaxations of forms, paths and saddles in the DFT code, 4 runs (96 to 97 atoms): 280 to 584 s each on 8 vCPUs (AMD EPYC 9755, Intel Xeon).", "r²SCAN single point, with a search for lower electronic states, in the DFT code, 5 runs (96 to 97 atoms): 1,083 to 2,799 s each on 8 vCPUs (AMD EPYC, AMD EPYC 9755).", "PBEsol single point, with a search for lower electronic states, in the DFT code, 4 runs (96 to 97 atoms): 453 to 632 s each on 8 vCPUs (AMD EPYC, AMD EPYC 9755).", "RPBE single point, with a search for lower electronic states, in the DFT code, 4 runs (96 to 97 atoms): 536 to 860 s each on 8 vCPUs (AMD EPYC, AMD EPYC 9755, Intel Xeon 6975P-C)."]}